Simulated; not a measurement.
{"material": "amorphous Hf₉₁Zr₉ oxynitride with 46% N", "nominal_atomic_percent": {"Hf": 34.65, "N": 28.48, "O": 33.44, "Zr": 3.43}, "how_its_cells_were_made": "The learned potential PET-MAD-S 1.6 cooled 6 melts of about 98 atoms (starting temperature 4400 to 4500 K) at 96 to 300 K/ps, with its pressure corrected to DFT's, to 45% of their starting temperature, and then to 300 K in a few ps. VASP, in r²SCAN+rVV10 without spin, then relaxed each glass's atoms and volume at 0 K. Springs kept the hot anions from pairing. So fast a quench leaves more disorder than a real glass has, and the composition may really crystallise or unmix.", "cell": "Number 4 of 6. One cell's values scatter about the glass's.", "atoms_in_the_cell": {"Hf": 35, "N": 28, "O": 34, "Zr": 3}, "structure": {"method": "A learned potential's quench, last relaxed in r²SCAN+rVV10 by our DFT code.", "cubic_cell_side_angstrom": 10.793, "positions_angstrom": {"Hf": [[0.96, 5.13, 1.73], [5.38, 3.69, 5.74], [1.25, 7.59, 3.85], [0.67, 10.67, 4.83], [9.68, 0.94, 1.96], [8.42, 1.69, 4.66], [9.34, 0.25, 7.29], [7.47, 3.86, 2.39], [2.27, 4.21, 9.11], [4.05, 9.38, 4.79], [3.92, 8.0, 1.77], [8.37, 3.33, 7.71], [4.99, 5.2, 0.64], [9.8, 5.14, 4.33], [1.76, 7.38, 10.18], [2.03, 10.66, 1.72], [10.11, 3.67, 10.27], [6.82, 9.9, 2.13], [6.21, 0.38, 6.84], [10.35, 6.06, 7.51], [5.05, 1.71, 3.49], [1.35, 9.12, 7.58], [7.4, 0.98, 10.5], [3.62, 6.56, 6.75], [3.49, 5.26, 3.58], [0.52, 2.92, 6.66], [6.68, 8.28, 7.22], [9.11, 8.51, 5.14], [4.22, 10.01, 9.75], [6.29, 7.0, 4.13], [4.39, 1.99, 0.68], [9.57, 8.18, 1.95], [9.27, 8.93, 9.82], [1.1, 0.99, 9.51], [5.42, 3.69, 8.73]], "N": [[3.41, 1.25, 2.43], [4.97, 6.27, 2.53], [9.17, 4.94, 8.93], [8.09, 7.72, 8.6], [10.36, 6.79, 5.47], [2.52, 10.59, 8.47], [10.47, 9.54, 6.32], [2.68, 7.56, 8.23], [10.15, 2.17, 8.31], [3.87, 3.22, 4.42], [10.54, 9.13, 3.57], [7.71, 9.8, 6.32], [6.25, 1.06, 1.69], [10.17, 1.32, 5.62], [2.66, 9.16, 3.16], [1.08, 4.79, 7.48], [4.99, 7.88, 5.87], [2.37, 9.88, 5.89], [4.07, 3.66, 10.25], [2.22, 6.64, 2.34], [7.72, 1.71, 6.69], [8.51, 10.08, 0.9], [5.37, 9.77, 8.07], [9.05, 2.73, 3.05], [1.22, 5.42, 10.43], [0.73, 0.96, 2.99], [0.8, 4.26, 3.87], [4.94, 0.42, 5.17]], "O": [[5.35, 0.96, 9.96], [8.15, 10.63, 9.06], [3.77, 6.74, 0.09], [5.41, 8.79, 3.28], [7.59, 7.16, 5.71], [10.69, 10.22, 8.8], [5.35, 9.28, 0.67], [1.17, 2.9, 10.32], [7.05, 5.06, 0.81], [4.91, 2.18, 7.27], [7.16, 2.78, 9.37], [2.68, 4.01, 2.03], [10.43, 6.52, 2.77], [8.24, 0.12, 3.48], [3.97, 4.69, 7.55], [7.78, 5.36, 3.64], [0.37, 0.37, 0.51], [8.99, 2.09, 0.35], [5.07, 5.49, 5.06], [1.87, 1.72, 5.49], [8.46, 7.46, 0.39], [7.9, 8.18, 3.23], [2.73, 9.05, 0.31], [5.83, 5.58, 9.48], [2.58, 6.55, 5.05], [9.82, 4.52, 1.2], [2.9, 0.78, 10.75], [0.11, 7.65, 8.69], [6.69, 4.37, 7.18], [9.53, 4.14, 6.16], [2.1, 2.35, 7.98], [6.64, 2.92, 4.32], [0.11, 8.32, 0.4], [5.36, 3.47, 1.94]], "Zr": [[3.19, 0.91, 6.85], [7.76, 6.13, 9.88], [1.98, 2.59, 3.53]]}}, "density": {"method": "The volume that VASP's r²SCAN+rVV10 gave after the learned potential's quench.", "known_error": "It was 4% from the measured density (root mean square) in 45 oxide glasses and dense films.", "g_per_cm3": 9.85}, "thermal_conductivity": {"method": "Calculated by the harmonic theory of Allen and Feldman, in r²SCAN+rVV10 without spin, by our plane-wave PAW DFT code. That relaxed the cell's atoms again at its volume, to 0.003 eV/Å, and found its force constants by perturbation theory, at 500 eV and Γ. They were interpolated to 4×4×4 wavevectors, with the long-ranged forces of the Born charges. A mode's diffusivity sums its couplings to the others by the heat flux, and we gave that sum's delta function a Gaussian's standard deviation of 1.2 meV, which is four spacings of the lower half of the modes. The modes have Bose–Einstein statistics, and the structure is frozen at every temperature. Anharmonicity, the long free paths of sound waves, any electrons' heat and a film's interfaces are left out.", "known_error": "It usually reads low, and it failed its check on films. For about 55 bulk oxide glasses at room temperature, it gave a median 0.8 of the measured value, and 0.65 to 1.1 for eight in ten. About a quarter of those were measured as diffusivities, which we multiplied by our own heat capacities. For 19 oxide and nitride films the median was 0.8 too, but that range was 0.5 to 1.6, and it predicted the changes between one laboratory's films no better than assuming none. In–Zn and In–Ga–Zn oxides read 0.45 to 0.75, and no oxide of Hf or Zr could be checked. Other temperatures are nearly unchecked, and the cold values can be much lower still, as Si₃N₄'s was at 100 K.", "at_300_k_w_per_m_k": 0.866, "along_x_y_and_z_at_300_k_w_per_m_k": [0.88, 0.819, 0.899], "by_temperature_w_per_m_k": {"100 K": 0.431, "150 K": 0.589, "200 K": 0.711, "250 K": 0.801, "300 K": 0.866, "400 K": 0.947, "500 K": 0.993, "600 K": 1.02}}, "dielectric_response": {"method": "Perturbation theory in r²SCAN+rVV10 by our DFT code, on a shifted 2×2×2 mesh, with the ions' part from the harmonic modes at Γ. One soft mode can dominate that part in a cell.", "known_error": "These weren't themselves checked against measurements. In 356 oxide cells both constants were a median 2% above those of a method in VASP, whose static constant erred by about 25% against measured oxides. That one was 1.6 to 1.8 times too high for five of nine films with much La or Zr, and only 0.4 to 0.6 of the four highest measured constants, those of Nb₂O₅, SrTa₂O₆, LaLuO₃ and a bismuth borate.", "electronic_dielectric_constant": 6.01, "static_dielectric_constant": 25.8, "mean_born_charges_e": {"Hf": 4.91, "N": -3.34, "O": -2.74, "Zr": 4.95}}, "notes_on_the_results": {"remarks": ["3 of the 6 melts showed Bragg peaks at first, and ended amorphous only when cooled again, faster."]}, "run_times": ["r²SCAN+rVV10 relaxation, perturbation theory with a field and Allen–Feldman sums in our DFT code (100 atoms): 945 s on 16 vCPUs (AMD EPYC)."]}